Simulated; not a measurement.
{"formula": "LiNbOsGe", "space_group": "F-43m", "property": "refractive index and optical absorption", "method": {"name": "r²SCAN by independent particles, moved to HSE06's gap, without excitons, local fields, phonons or spin–orbit coupling", "program": "dft", "known_error": "In our tests on 54 crystals with direct gaps over 1.2 eV, it missed the refractive index measured below the gap by 3% on average, while Abbe numbers were about a quarter too high, and absorption near the edge was often only half the measured."}, "notes": ["The onsets share the error of HSE06's gap. In our tests on 13 compounds of Ru, Rh or Os without moments, to which it gave under 2.3 eV, HSE06's gap was always wider than the measured one, by 0.35 eV on average.", "Coordinates of k are in the reciprocal axes of the conventional cell.", "The remaining notes are on the crystal's structure and ground state.", "In an intermetallic compound, boride, carbide or silicide of a transition metal, the gap in r²SCAN can be too wide as well as too narrow."], "caution": "Some of these results are doubtful; see the notes after them.", "values": {"refractive_index_at_long_wavelengths": 4.46, "electronic_permittivity": 19.9, "refractive_index_at_589_nm": 7.59, "abbe_number": null, "onset_of_direct_absorption_at_1_per_μm_eV": 2.04, "onset_above_band_gap_eV": 1.15, "onset_of_direct_absorption_at_10_per_μm_eV": 2.06, "direct_absorption_at_589_nm_per_μm": 21, "efficiency_of_an_ideal_solar_cell_0.5_μm_thick_by_direct_absorption_percent": 7.2}, "structure": {"cell": {"a": 6.117}, "sites": [["Li", "4a", 0, 0, 0], ["Nb", "4c", 0.25, 0.25, 0.25], ["Os", "4b", 0.5, 0.5, 0.5], ["Ge", "4d", 0.75, 0.75, 0.75]], "relaxed_in": "r²SCAN", "starting_structure": "a calculated one from the Alexandria database"}, "ground_state": {"method": "r²SCAN", "program": "dft", "energy_above_hull_meV_per_atom": 0, "magnetic_order": "none"}, "notes_on_the_results": {"notes": ["Every transition is moved up by 0.37 eV, which makes the least direct gap 2.04 eV, as in HSE06. The band gap in HSE06 is 0.89 eV, and without phonons nothing is absorbed between the two.", "The transition across r²SCAN's least direct gap, at a point near k = (0.81, 0.45, 0), is allowed: its Kane energy 2|p|²/m is 1.69 eV, as a mean over polarisations.", "Up to 9 eV, the mean ε₂, smoothed by 0.1 eV, has peaks of 37 at 2.3 eV, 25 at 4.9 eV and 12 at 6.6 eV.", "Light of 589 nm lies above the direct gap, so the index there is the real part of a complex one, which we haven't tested and which can change fast with the wavelength. The index doesn't rise from 656 nm to 486, where it is 5.91 and 5.06, so it has no Abbe number.", "Sunlight (AM1.5G) offers 52.1 mA/cm² above the band gap of 0.89 eV, of which a film 500 nm thick on a mirror, with no reflection at its front, absorbs 13.6 by direct transitions. With only the radiative loss of a perfect absorber with that gap, a film's efficiency would be 7.2%. With so indirect a gap a real film also absorbs with a phonon's help, as silicon does, and could be far more efficient.", "Spin–orbit coupling, which is left out, narrows the least direct gap by 0.17 eV, and may move the onsets by as much."]}, "run_times": {"this_property": ["HSE06 single point with band energies (4 atoms, 7×7×7 k-mesh, bands at 6 k-points): 29 s on 16 vCPUs (Intel Xeon).", "r²SCAN single point with independent-particle optics (4 atoms, 8×8×8 k-mesh, 46 bands, k·p interpolation between the k-points): 20 s on 4 vCPUs (Intel Xeon).", "r²SCAN single point with independent-particle optics (4 atoms, 8×8×8 k-mesh, 1 k-point for the optics, 17 empty bands): 9 s on 4 vCPUs (Intel Xeon).", "Together these used 9.7 vCPU-minutes."]}}